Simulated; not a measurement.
{"material": "amorphous Si₄₉Al₁₇B₁₇Mg₁₇ oxide", "nominal_atomic_percent": {"Al": 6.39, "B": 6.39, "Mg": 6.39, "O": 62.41, "Si": 18.42}, "how_its_cells_were_made": "The learned potential PET-MAD-S 1.6 cooled 6 melts of about 99 atoms (starting temperature 3900 to 4300 K) at 110 to 120 K/ps, with its pressure corrected to DFT's, to 45% of their starting temperature, and then to 300 K in a few ps. VASP, in r²SCAN+rVV10 without spin, then relaxed each glass's atoms and volume at 0 K. Springs kept the hot anions from pairing. So fast a quench leaves more disorder than a real glass has, and the composition may really crystallise or unmix.", "cell": "Number 2 of 6. One cell's values scatter about the glass's.", "atoms_in_the_cell": {"Al": 6, "B": 6, "Mg": 7, "O": 61, "Si": 18}, "structure": {"method": "A learned potential's quench, last relaxed in r²SCAN+rVV10 by our DFT code.", "cubic_cell_side_angstrom": 10.839, "positions_angstrom": {"Al": [[4.58, 3.03, 8.36], [5.78, 8.48, 1.21], [6.98, 5.62, 1.48], [1.59, 1.64, 0.79], [4.22, 5.96, 2.22], [9.26, 10.21, 4.89]], "B": [[10.79, 3.61, 4.25], [3.1, 3.51, 1.11], [1.61, 7.92, 10.43], [2.22, 3.07, 5.05], [1.01, 0.85, 8.69], [10.15, 8.67, 2.79]], "Mg": [[10.75, 10.41, 0.26], [7.99, 10.29, 1.39], [0.88, 5.6, 6.24], [8.29, 0.67, 7.36], [9.15, 4.86, 3.07], [1.2, 5.5, 1.2], [2.99, 5.78, 9.22]], "O": [[9.58, 10.06, 6.59], [7.83, 5.68, 0.01], [8.01, 6.45, 2.75], [2.71, 8.72, 4.03], [6.73, 9.36, 0.06], [2.93, 3.78, 8.74], [3.51, 8.54, 6.62], [2.58, 6.58, 2.36], [0.29, 4.08, 7.99], [4.1, 1.8, 7.27], [3.47, 2.16, 0.97], [9.76, 9.47, 1.83], [7.16, 2.32, 6.34], [10.36, 4.73, 4.82], [10.08, 6.13, 9.64], [1.56, 6.44, 4.74], [2.02, 3.77, 6.22], [8.58, 8.3, 9.38], [6.58, 2.33, 3.79], [4.65, 6.3, 6.03], [1.82, 6.59, 10.54], [6.94, 8.89, 2.56], [4.27, 0.1, 10.61], [2.83, 0.03, 5.65], [8.49, 4.26, 7.54], [0.28, 8.43, 10.37], [6.03, 1.55, 1.31], [3.97, 4.51, 1.26], [5.57, 6.71, 1.29], [6.91, 4.89, 5.5], [5.22, 2.49, 9.86], [0.67, 10.4, 8.34], [0.01, 1.39, 1.52], [2.6, 8.84, 10.34], [7.38, 3.93, 2.0], [10.66, 7.95, 7.84], [3.35, 2.39, 4.8], [9.43, 3.69, 9.98], [5.22, 5.61, 3.59], [7.18, 10.42, 8.41], [9.58, 1.88, 8.01], [8.35, 1.32, 2.21], [9.13, 8.59, 3.97], [9.82, 2.98, 3.43], [4.43, 6.89, 8.63], [5.28, 0.65, 5.24], [5.78, 4.08, 7.72], [0.42, 7.93, 2.85], [10.24, 0.4, 3.93], [4.21, 9.08, 1.56], [1.74, 3.57, 1.03], [7.77, 0.21, 5.09], [10.12, 5.17, 1.3], [8.88, 10.63, 10.49], [2.02, 10.74, 1.17], [2.3, 6.26, 7.42], [1.21, 3.06, 4.13], [1.0, 9.15, 5.9], [1.01, 1.17, 10.01], [6.77, 7.42, 4.83], [1.47, 1.71, 7.73]], "Si": [[2.59, 9.29, 5.55], [9.61, 3.41, 8.38], [9.92, 1.47, 2.79], [6.69, 1.38, 5.08], [5.84, 6.04, 5.02], [10.03, 7.69, 9.33], [7.06, 2.37, 2.27], [3.26, 9.9, 0.56], [7.79, 9.73, 9.67], [1.71, 3.3, 7.77], [4.83, 1.54, 0.2], [9.33, 5.15, 10.7], [7.07, 3.94, 6.82], [3.75, 7.02, 7.2], [7.65, 7.83, 3.55], [1.83, 7.42, 3.58], [0.1, 9.42, 7.2], [3.89, 1.21, 5.82]]}}, "density": {"method": "The volume that VASP's r²SCAN+rVV10 gave after the learned potential's quench.", "known_error": "It was 4% from the measured density (root mean square) in 45 oxide glasses and dense films.", "g_per_cm3": 2.45}, "thermal_conductivity": {"method": "Calculated by the harmonic theory of Allen and Feldman, in r²SCAN+rVV10 without spin, by our plane-wave PAW DFT code. That relaxed the cell's atoms again at its volume, to 0.003 eV/Å, and found its force constants by perturbation theory, at 500 eV and Γ. They were interpolated to 4×4×4 wavevectors, with the long-ranged forces of the Born charges. A mode's diffusivity sums its couplings to the others by the heat flux, and we gave that sum's delta function a Gaussian's standard deviation of 1.5 meV, which is four spacings of the lower half of the modes. The modes have Bose–Einstein statistics, and the structure is frozen at every temperature. Anharmonicity, the long free paths of sound waves, any electrons' heat and a film's interfaces are left out.", "known_error": "It usually reads low, and it failed its check on films. For about 55 bulk oxide glasses at room temperature, it gave a median 0.8 of the measured value, and 0.65 to 1.1 for eight in ten. About a quarter of those were measured as diffusivities, which we multiplied by our own heat capacities. For 19 oxide and nitride films the median was 0.8 too, but that range was 0.5 to 1.6, and it predicted the changes between one laboratory's films no better than assuming none. In–Zn and In–Ga–Zn oxides read 0.45 to 0.75, and no oxide of Hf or Zr could be checked. Other temperatures are nearly unchecked, and the cold values can be much lower still, as Si₃N₄'s was at 100 K.", "at_300_k_w_per_m_k": 0.917, "along_x_y_and_z_at_300_k_w_per_m_k": [1.04, 0.923, 0.784], "by_temperature_w_per_m_k": {"100 K": 0.444, "150 K": 0.63, "200 K": 0.759, "250 K": 0.85, "300 K": 0.917, "400 K": 1.0, "500 K": 1.06, "600 K": 1.09}}, "dielectric_response": {"method": "Perturbation theory in r²SCAN+rVV10 by our DFT code, on a shifted 2×2×2 mesh, with the ions' part from the harmonic modes at Γ. One soft mode can dominate that part in a cell.", "known_error": "These weren't themselves checked against measurements. In 356 oxide cells both constants were a median 2% above those of a method in VASP, whose static constant erred by about 25% against measured oxides. That one was 1.6 to 1.8 times too high for five of nine films with much La or Zr, and only 0.4 to 0.6 of the four highest measured constants, those of Nb₂O₅, SrTa₂O₆, LaLuO₃ and a bismuth borate.", "electronic_dielectric_constant": 2.35, "static_dielectric_constant": 5.12, "mean_born_charges_e": {"Al": 2.73, "B": 2.13, "Mg": 2.0, "O": -1.64, "Si": 3.16}}, "run_times": ["r²SCAN+rVV10 relaxation, perturbation theory with a field and Allen–Feldman sums in our DFT code (98 atoms): 333 s on 16 vCPUs (AMD EPYC)."]}